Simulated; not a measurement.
{"formula": "La2CoCu", "space_group": "P4/mmm", "property": "electric field gradients and quadrupole couplings", "method": {"name": "r²SCAN", "program": "dft", "known_error": "In our tests on 74 crystals, none a known magnet or with a U, 83 quadrupole couplings lay typically 10% from the measured ones, but small ones can be far off, and in four salts with nearly degenerate d orbitals Fe's Mössbauer splittings were mostly 1.6 to 3 times too large."}, "notes": ["The gradients are for atoms at rest. Vzz is the tensor's principal value of largest size. A coupling is the size of eQVzz/h, for the isotope's tabulated quadrupole moment Q (Stone, IAEA, INDC(NDS)-0833, 2021).", "The gradients are those of the magnetic state, whose order, uneven filling of the orbitals or slight distortion can give a site a gradient or an asymmetry that the structure's symmetry forbids. Where it makes a site's atoms differ, the largest is given. An NQR line leaves out the hyperfine field of that order, which would split it.", "The remaining notes are on the crystal's structure and ground state.", "r²SCAN puts the magnetic metals Cr, Fe and Co too low in energy beside many of their compounds, so one that has been made can seem unstable, most of all where that element is among its competing phases.", "r²SCAN can give a metal moments that are too large, or that the real one lacks, and can choose the wrong order."], "caution": "Some of these results are doubtful; see the notes after them.", "values": {"sites": {"La": {"Vzz_1e21_V_per_m2": -1.35, "asymmetry": 0.0, "isotope": "139La", "quadrupole_coupling_size_MHz": 6.71, "highest_NQR_line_MHz": 1.44}, "Co": {"Vzz_1e21_V_per_m2": -0.4, "asymmetry": 0.0, "isotope": "59Co", "quadrupole_coupling_size_MHz": 4.08, "highest_NQR_line_MHz": 0.875}, "Cu": {"Vzz_1e21_V_per_m2": -1.23, "asymmetry": 0.0, "Vzz_axis": "along c", "isotope": "63Cu", "quadrupole_coupling_size_MHz": 6.53, "highest_NQR_line_MHz": 3.27}}}, "structure": {"cell": {"a": 3.589, "c": 7.311}, "sites": [["La", "2g", 0, 0, 0.2417], ["Co", "1c", 0.5, 0.5, 0], ["Cu", "1d", 0.5, 0.5, 0.5]], "relaxed_in": "r²SCAN", "starting_structure": "a guess, made by putting other elements into a known structure and scaling its cell"}, "ground_state": {"method": "r²SCAN", "program": "dft", "energy_above_hull_meV_per_atom": 84, "magnetic_order": "antiferromagnetic"}, "notes_on_the_results": {"notes": ["By Löwdin's projections, Cu's d orbitals hold 9.71 electrons, and dxy + dx²−y² − (dxz + dyz)/2 − dz² is 0.00, with z along the axis of Vzz. These counts move charge from anions to cations, so they compare only between sites with like neighbours, and to about 0.03 electron. A positive imbalance makes Vzz more positive, but uneven p orbitals, which aren't counted, often outweigh it.", "At La and Co, a coarser mesh of k-points may change the gradient by up to a quarter, or by 0.04 × 10²¹ V/m² where it is small."]}, "run_times": {"this_property": ["r²SCAN single point with electric field gradients, 2 runs (8 atoms, spin-polarised): 18 s (972 k-points) and 30 s (2,048 k-points) on 16 vCPUs (AMD EPYC).", "r²SCAN single point (8 atoms, 484 k-points, spin-polarised): 2.3 min on 4 vCPUs (Intel Xeon).", "Together these used 22 vCPU-minutes."]}}